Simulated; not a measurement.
{"formula": "CdO", "space_group": "Fm-3m", "property": "relaxed structure and ground state", "method": {"name": "optB86b-vdW", "program": "VASP 6.6.1", "in_general": "The crystal is relaxed with density functional theory in VASP, a plane-wave PAW code, using optB86b-vdW, a nonlocal van der Waals functional, with spin. DFT starts from a learned potential's guess (PET-MAD or PET-OMat) where that lies near the starting structure, and from the starting structure too where the guess goes far. A few collinear magnetic orders are tried wherever a moment survives, and the relaxation keeps the starting symmetry unless such an order lowers it. All this is at 0 K, for perfectly ordered crystals, without zero-point energy, spin–orbit coupling or a Hubbard U. VASP gives the energies, forces and stresses, and our own optimiser moves the atoms and the cell, with the stress corrected for the finite cutoff."}, "values": {"volume_Å3_per_atom": 13.14, "density_g_per_cm3": 8.11, "formation_energy_eV_per_atom": -1.175, "band_gap_eV": 0.0, "magnetic_order": "none"}, "structure": {"cell": {"a": 4.719}, "sites": [["Cd", "4a", 0, 0, 0], ["O", "4b", 0.5, 0.5, 0.5]], "relaxed_in": "optB86b-vdW", "starting_structure": "a measured one from the Crystallography Open Database", "before_relaxation": {"space_group": "Fm-3m", "cell": {"a": 4.696}, "sites": [["Cd", "4a", 0, 0, 0], ["O", "4b", 0.5, 0.5, 0.5]]}}, "measured": ["Measured at an unlisted temperature: a = 4.696 Å (Zhang, Physics and Chemistry of Minerals, 1999; COD 9006671). The relaxed volume is 1.5% larger."], "notes_on_the_results": {"notes": ["Relaxed CdO: space group Fm-3m, 2 atoms in the primitive cell, 13.14 Å³ per atom, 8.11 g/cm³", "Neighbours: Cd has 6 O at 2.36 Å [CdO₆ octahedron]. O has 6 Cd at 2.36 Å. The shortest Cd–Cd distance is 3.34 Å.", "Formation energy: −1.175 eV per atom, from hcp Cd (space group P6_3/mmc) and O₂ molecules.", "Magnetism: no moments. No lower state came from starting with parallel spins.", "Band gap (optB86b-vdW): none, as the valence and conduction bands overlap, by at least 0.43 eV. The density of states at the Fermi level, averaged over about 0.1 eV, is 0.04 per eV per atom."]}, "run_times": {"this_calculation": ["VASP, optB86b-vdW single point, 3 runs (2 atoms, light settings): from 10 s (8×8×8 k-mesh) to 20 s (8×8×8 k-mesh, spin-polarised) on 16 vCPUs, summing to 46 s.", "The learned potential PET-OMat, finite-difference Hessian to precondition DFT's relaxation, 2 runs (2 atoms): 7 to 8 s each on 4 vCPUs (AMD EPYC).", "VASP, optB86b-vdW relaxation, 2 runs (2 atoms, 3 steps): 32 s (12×12×12 k-mesh) and 36 s (16×16×16 k-mesh) on 16 vCPUs (AMD EPYC).", "VASP, optB86b-vdW single point with band energies (2 atoms, 12×12×12 k-mesh, bands at 534 k-points): 36 s on 16 vCPUs (Intel Xeon).", "Together these used 41 vCPU-minutes."]}}